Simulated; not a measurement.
{"formula": "Na8Cu5O10", "space_group": "Cm", "property": "refractive index and optical absorption", "method": {"name": "r²SCAN by independent particles, moved to HSE06's gap, without excitons, local fields, phonons or spin–orbit coupling", "program": "dft", "known_error": "We have no test on magnets, and in our tests on 54 other crystals with direct gaps over 1.2 eV, it missed the refractive index measured below the gap by 3% on average."}, "notes": ["HSE06 can hold up moments and open a false gap in a compound of more than divalent copper that is really a metal.", "The onsets share the error of HSE06's gap. In our tests on nine magnetic oxides of copper, HSE06's gap was always wider than the measured one, by 1.4 eV on average.", "The remaining notes are on the crystal's structure and ground state.", "r²SCAN can choose the wrong magnetic order, or give one to a crystal that really has none."], "caution": "Some of these results are doubtful; see the notes after them.", "structure": {"cell": {"a": 8.219, "b": 13.892, "c": 5.648, "beta": 111.67}, "sites": [["Na", "2a", 0, 0, 0], ["Na", "2a", 0.4305, 0, 0.9373], ["Na", "4b", 0.1119, 0.1337, 0.6834], ["Na", "4b", 0.1728, 0.3881, 0.7212], ["Na", "4b", 0.4386, 0.2195, 0.94], ["Cu", "2a", 0.323, 0, 0.364], ["Cu", "4b", 0.2912, 0.4006, 0.304], ["Cu", "4b", 0.2991, 0.1989, 0.3342], ["O", "2a", 0.7342, 0, 0.0511], ["O", "2a", 0.8732, 0, 0.56], ["O", "4b", 0.2361, 0.29, 0.08], ["O", "4b", 0.263, 0.0996, 0.1064], ["O", "4b", 0.3391, 0.2994, 0.5553], ["O", "4b", 0.3648, 0.108, 0.5936]], "relaxed_in": "r²SCAN", "starting_structure": "a calculated one from the Materials Project"}, "values": {"refractive_index_at_long_wavelengths": 2.13, "electronic_permittivity": 4.69, "refractive_index_at_589_nm": 2.4, "refractive_index_at_589_nm_by_polarisation": {"along b": 2.58, "at 9° from a": 1.72, "nearly perpendicular to the ab plane": 2.9}, "birefringence_at_long_wavelengths": 0.997, "birefringence_at_589_nm": 1.174, "abbe_number": null, "onset_of_direct_absorption_at_1_per_μm_eV": 1.84, "onset_above_band_gap_eV": 0.07, "onset_of_direct_absorption_at_10_per_μm_eV": 1.92, "direct_absorption_at_589_nm_per_μm": 36, "efficiency_of_an_ideal_solar_cell_0.5_μm_thick_by_direct_absorption_percent": 23.5}, "ground_state": {"method": "r²SCAN", "program": "dft", "energy_above_hull_meV_per_atom": 0, "magnetic_order": "antiferromagnetic"}, "notes_on_the_results": {"notes": ["Every transition is moved up by 1.47 eV, which makes the least direct gap 1.84 eV, as in HSE06. The band gap in HSE06 is 1.77 eV, and without phonons nothing is absorbed between the two.", "The transition across r²SCAN's least direct gap is forbidden or nearly so: its Kane energy 2|p|²/m is under 0.01 eV. The first transition at that point whose mean Kane energy is 1 eV or more lies 2.54 eV higher. But absorption is strong just above that gap, so the transition across the least direct gap doesn't describe the edge.", "Some polarisation reaches 1 per μm at 1.84 eV, and at 1.93 eV all of them do, a spread of 0.09 eV. The first polarisation lies along b and the last at 34° from c, 90° apart.", "Up to 9 eV, the mean ε₂, smoothed, has 5 peaks, of which the lowest in energy and the most prominent are 8.4 at 2.1 eV, 2.3 at 3.3 eV, 4.0 at 4.4 eV and 3.7 at 7.3 eV.", "Light of 589 nm lies above the direct gap, so the index there is the real part of a complex one, which we haven't tested and which can change fast with the wavelength. The mean index doesn't rise from 656 nm to 486, where it is 3.11 and 1.29, so it has no Abbe number.", "The mean indices, the absorption, its onsets and the efficiency are from n and k averaged over the three principal polarisations, whose permittivities are the eigenvalues of the complex tensor. The electronic permittivity is the mean of those eigenvalues in the static limit, and so needn't be the mean index squared. At 589 nm the three polarisations have indices of 1.73, 2.58 and 2.89, and coefficients 4πk/λ of 5.1, 89 and 14 per μm. The onsets that are given for single polarisations are for linear ones, which needn't be these. Where the polarisations differ much, a real film or powder can be far from their mean, depending on its grains' size and orientation. Strong transitions at lower photon energies push at least one polarisation's ε₁ near or below zero there. Local fields and those transitions' lifetimes would move and weaken that resonance, so the values at this wavelength are only rough.", "Sunlight (AM1.5G) offers 20.5 mA/cm² above the band gap of 1.77 eV, of which a film 500 nm thick on a mirror, with no reflection at its front, absorbs 17.4 by direct transitions. With only the radiative loss of a perfect absorber with that gap, a film's efficiency would be 23.5%. That is as uncertain as the absorption near the edge.", "The shift exceeds the gap that it corrects, so the strength of the absorption near the edge is uncertain. Where that absorption is strong, the index is uncertain too, even at long wavelengths. In a magnet one shift for all transitions is crude, and those within an ion's own shell, which colour many such crystals, are missing.", "The remaining notes are on the crystal's structure and ground state.", "Without a U, the gap in r²SCAN of a compound with moments on an open d shell can be several times too narrow."]}, "run_times": {"this_property": ["HSE06 single point with band energies (46 atoms, 12 k-points, bands at 5 k-points, spin-polarised): 2.9 min on 32 vCPUs (AMD EPYC).", "r²SCAN single point with independent-particle optics, 2 runs (46 atoms, 160 k-points, spin-polarised): 4.2 min (1 k-point for the optics, 52 empty bands) and 6.0 h (131 empty bands) on 16 vCPUs (AMD EPYC).", "Together these used 98 vCPU-hours."]}}